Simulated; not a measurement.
{"formula": "YBiO4", "space_group": "C2/c", "property": "Seebeck coefficient against doping and temperature", "of": {"carriers": "electrons"}, "method": {"name": "Boltzmann equation at a constant relaxation time, on HSE06's bands with spin–orbit coupling, as our own script fitted them to its levels and r²SCAN's", "program": "The DFT code and BoltzTraP2 26.3.1"}, "notes": ["BoltzTraP2 interpolated the bands from 181 k-points that symmetry leaves distinct, and misses further points near the edges by about 3 meV.", "Each mass is that of one parabolic band with as many electrons and the same conductivity or Seebeck coefficient.", "The values without an axis are for grains of all orientations side by side. In so low a symmetry the axes are the conductivity's principal ones, which are found anew at each doping and temperature.", "While one sign of carrier conducts, the coefficient depends on how the relaxation time changes with energy, and not on its length. The second set of values has scattering in proportion to the density of states, which in doped crystals missed measurements by more, nearly always falling short, and sometimes had the wrong sign.", "The highest power factor is sought among the dopings of 10¹⁷ to 10²¹ per cm³ that give the coefficient the carriers' own sign, and leave the Fermi level within 0.5 eV of the gap.", "Doping only moves the Fermi level in the static crystal's bands, which is crude at 10²¹ per cm³. Phonon drag and polarons are left out, and whether the crystal can be so doped or so heated isn't calculated.", "The remaining notes are on the crystal's structure and ground state.", "The gap in r²SCAN is typically 20 to 30% too narrow, by our tests."], "caution": "Some of these results are doubtful; see the notes after them.", "structure": {"cell": {"a": 7.217, "b": 11.112, "c": 5.237, "beta": 131.08}, "sites": [["Y", "4e", 0, 0.1353, 0.25], ["Bi", "4e", 0, 0.6034, 0.25], ["O", "8f", 0.1755, 0.2822, 0.6691], ["O", "8f", 0.2466, 0.4721, 0.2342]], "relaxed_in": "r²SCAN", "starting_structure": "a calculated one from the Open Quantum Materials Database"}, "values": {"net_doping_per_cm3": [1e+18, 1e+19, 1e+20, 1e+21], "seebeck_coefficient_microvolt_per_K": {"300 K": [-372, -184, -56, null], "600 K": [-464, -270, -106, null], "900 K": [-520, -324, -147, null]}, "seebeck_coefficient_with_scattering_by_density_of_states_microvolt_per_K": {"300 K": [-321, -140, -29, null], "600 K": [-409, -217, -62, null], "900 K": [-461, -266, -93, null]}, "seebeck_coefficient_by_axis_microvolt_per_K": {"best conducting": {"300 K": [-373, -186, -57, null], "600 K": [-466, -272, -108, null], "900 K": [-523, -327, -150, null]}, "second": {"300 K": [-370, -183, -56, null], "600 K": [-461, -267, -106, null], "900 K": [-520, -324, -147, null]}, "third": {"300 K": [-372, -184, -55, null], "600 K": [-464, -270, -103, null], "900 K": [-516, -320, -142, null]}}, "conductivity_over_relaxation_time_1e18_per_ohm_m_s": {"300 K": [0.071, 0.69, 6.1, null], "600 K": [0.066, 0.65, 5.9, null], "900 K": [0.061, 0.61, 5.6, null]}, "conductivity_over_relaxation_time_by_axis_1e18_per_ohm_m_s": {"best conducting": {"300 K": [0.087, 0.86, 7.8, null], "600 K": [0.083, 0.82, 7.5, null], "900 K": [0.078, 0.77, 7.2, null]}, "second": {"300 K": [0.063, 0.62, 5.3, null], "600 K": [0.058, 0.57, 5.1, null], "900 K": [0.053, 0.53, 4.9, null]}, "third": {"300 K": [0.061, 0.61, 5.3, null], "600 K": [0.057, 0.57, 5.1, null], "900 K": [0.053, 0.52, 4.7, null]}}, "fermi_level_above_the_conduction_band_bottom_eV": {"300 K": [-0.05, 0.03, 0.18, null], "600 K": [-0.15, -0.02, 0.17, null], "900 K": [-0.28, -0.09, 0.14, null]}, "conductivity_mass_in_electron_masses": {"300 K": [0.4, 0.41, 0.46, null], "600 K": [0.43, 0.43, 0.48, null], "900 K": [0.46, 0.46, 0.5, null]}, "seebeck_mass_in_electron_masses": {"300 K": [0.39, 0.39, 0.41, null], "600 K": [0.4, 0.4, 0.42, null], "900 K": [0.41, 0.41, 0.43, null]}, "highest_power_factor_over_relaxation_time_1e10_W_per_m_K2_s": {"300 K": 2.5, "600 K": 6.9, "900 K": 12}, "doping_at_that_power_factor_per_cm3": {"300 K": 2e+19, "600 K": 6e+19, "900 K": 1e+20}, "seebeck_coefficient_at_that_power_factor_microvolt_per_K": {"300 K": -134, "600 K": -136, "900 K": -140}, "gap_of_these_bands_eV": 2.27}, "ground_state": {"method": "r²SCAN", "program": "dft", "energy_above_hull_meV_per_atom": 0, "magnetic_order": "none"}, "notes_on_the_results": {"notes": ["The bands are r²SCAN's, corrected by a fit to HSE06's own levels at 56 k-points. Near the edges the fit misses a point that is left out of it by about 9 meV, on average.", "The bands have a gap of 2.27 eV, against a gap of 1.26 eV in r²SCAN with spin–orbit coupling.", "Within 0.3 eV of their bottom, the conduction bands have minima at Γ (one valley).", "A null Seebeck coefficient at one doping is where the Fermi level would lie over 0.5 eV beyond the gap, which wasn't calculated."], "on_the_method": {"known_error": "In our only tests with gaps over 1 eV in r²SCAN, on three oxides and TiCoSb, whose gaps reach 2.2 eV, it fell short of all 14 measured coefficients, typically by a third."}}, "run_times": {"this_property": ["r²SCAN+SOC single point with band energies, 5 runs (12 atoms, 60 k-points): from 11 s (bands at 14 k-points) to 23 s (bands at 120 k-points) on 16 vCPUs (AMD EPYC), summing to 77 s.", "Gaussian-process model of a hybrid's correction to the bands, 4 runs: 1 to 2 s each on 4 vCPUs (AMD EPYC), summing to 5 s.", "HSE06+SOC single point with band energies, 3 runs (12 atoms, 36 k-points, light settings): from 73 s (bands at 12 k-points) to 1.8 min (bands at 18 k-points) on 16 vCPUs (AMD EPYC), summing to 4.6 min.", "BoltzTraP2, band interpolation and Boltzmann transport (12 atoms, 12 bands, 181 irreducible k-points): 5 s on 4 vCPUs (AMD EPYC).", "BoltzTraP2, band interpolation and search for valleys (12 atoms, 12 bands, 181 irreducible k-points): 2 s on 4 vCPUs (AMD EPYC).", "Together these used 95 vCPU-minutes."]}}